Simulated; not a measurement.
{"subject": "Diffusion of Ti along the Σ9 (221)[1-10] symmetric tilt boundary of Mo (bcc)", "series": ["Solutes and the host's own atoms diffusing along the Σ9 (221)[1-10] symmetric tilt boundary of Mo (bcc), in which the moving element changes", "Diffusion of Ti along grain boundaries of Mo (bcc), in which the boundary changes", "Diffusion of Ti along the Σ9 (221)[1-10] symmetric tilt boundary of metals, in which the host changes"], "method": "Plane-wave PAW r²SCAN, at a cutoff of 450 eV, with no spin–orbit coupling, zero-point energy, tunnelling or entropy. The periodic cell has 144 sites and one defect, 9.5 Å from its images. Its size is fixed, as are the atoms at its second boundary, 12.9 Å away. The perfect crystal's cell has 128 sites, and meshes that are about as dense. A learned potential proposed the defect's forms and the hops between them, some of several atoms at once, within about 4.5 Å of the boundary. An optimiser of ours then relaxed on r²SCAN's forces the forms that might be lowest, and the forms and saddles of the lowest routes, aiming at 0.03 eV/Å, on 4 k-points and with a Gaussian smearing of 0.25 eV. Those runs had no spin. It passed by those of the host's hops that the potential, corrected by the case's DFT results, put about 0.3 eV or more under their route's top. For some lesser hop it found only a path that stays under the route's top, and no saddle. Hops in which atoms pass from site to site in a ring round the cell were left out. Each relaxed hop was traced from end to end, in steps that move no atom by more than about 1 Å, so a short one may have no points but its ends and its top. No frequencies were calculated. Each energy is a single point on 26 k-points, with a search for lower electronic states, extrapolated from a smearing of 0.15 eV. There the program solves a few k-points and interpolates to the rest, and the search's trials take a coarser mesh. The other methods are such single points on r²SCAN's deciding structures, on 26 k-points, scaled to their own volume of Mo: PBEsol (330 eV, lengths × 0.9932) and RPBE (330 eV, lengths × 1.008). Lengths, charges and moments are r²SCAN's. A route is a chain of hops that carries Ti on without end, at least partly along the named direction, and its migration barrier is its highest point over that defect's lowest form. A guest and its vacancy or extra atom travel together, within about half the cell's width, so routes on which they part are left out. Each activation energy counts from the lowest state in its own cell, so where the boundary binds the mover it can have a higher one than the crystal and still carry more. An activation energy adds the cost of forming that defect from the lowest state of Ti in the same cell, with the host's atoms taken from or given to the perfect crystal.", "known_errors": "In random cases without a gap, a second search, twice as hard and on another potential, changed the easiest direction's value by 0.03 eV on average (2% of the mean value), and by over 0.1 eV in 4 of 32, and the other direction's by 0.02 eV on average (1% of the mean value), and by over 0.1 eV in 3 of 32. In tests, mostly of metals' grain boundaries, a new search in a cell of about twice the area changed the easiest direction's value by 0.15 eV on average (8% of the mean value), and by over 0.1 eV in 7 of 12, and the other direction's by 0.13 eV on average (6% of the mean value), and by over 0.1 eV in 3 of 11. One ordered boundary or interface at 0 K isn't a real one, which is more disordered and has many routes.", "lab_check": "This sort missed its lab check, of activation energies in metals. Differences between guests in one metal were off by 0.41 eV, or 148% of their measured size. Differences between metals' self-diffusion were off by 0.50 eV, or 54% of their measured size. Most guests' measurements are of the triple product, which includes segregation, and were compared with the route's top over the guest in the perfect crystal. The median of three of our higher-energy boundaries stood for a polycrystal. Each was taken in its easiest direction, though a real polycrystal needs the harder ones too.", "clean_boundary": {"method": "r²SCAN", "crystal": "bcc", "sigma": 9, "disorientation_deg": 38.94, "energy_J_m2": 2.258, "excess_volume_A": 0.25, "work_of_separation_J_m2": 4.32, "roomiest_hole_radius_A": 2.11, "roomiest_hole_radius_in_the_bulk_A": 1.76, "repeat_in_coincidence_cells": 1, "found_by": "A search of 2,427 trials on interatomic potentials, ranked by the learned PET-MAD, varied the grains' slide, the boundary's number of atoms and its repeat, at the crystal's composition. r²SCAN relaxed the lowest candidates, and this is the lowest of those that ended soundly, or the simplest that ties with it. Another form lies within 3% of its energy."}, "in_the_perfect_crystal": [{"defect": "Ti on a site", "searched": {"PET-MAD": {"starts": 5, "forms": 1}, "r²SCAN": {"forms": 1}}, "forms": [{"form": "A", "Ti": {"neighbours_A": {"Mo": [2.74, 2.74, 2.74, 2.74, 2.74, 2.74, 2.74, 2.74, 3.14, 3.14, 3.14, 3.14, 3.14, 3.14]}, "next_atom_beyond_those_A": 4.46, "Voronoi_volume_A3": 15.8, "from_the_nearest_Mo_site_A": 0.0, "Bader_charge_e": 1.2}, "over_the_lowest_form_eV": {"r²SCAN": 0.0}}], "lowest_form_over_the_lowest_state_of_Ti_here_eV": {"r²SCAN": 0.0, "PBEsol": 0.0, "RPBE": 0.0}}, {"defect": "Ti in place of Mo, with one Mo vacancy", "searched": {"PET-MAD": {"starts": 25, "forms": 8, "paths": 19}, "r²SCAN": {"forms": 7, "paths": 3}}, "forms": [{"form": "A", "Ti": {"neighbours_A": {"Mo": [2.74, 2.74, 2.74, 2.74, 2.74, 2.74, 2.75, 2.75, 3.14, 3.14, 3.14, 3.14, 3.15, 3.15]}, "next_atom_beyond_those_A": 4.46, "Voronoi_volume_A3": 15.8, "from_the_nearest_Mo_site_A": 0.0, "Bader_charge_e": 1.21}, "emptiest_Mo_site_before_it_was_emptied": {"neighbours_A": {"Mo": [2.73, 2.73, 2.73, 2.73, 2.73, 2.73, 2.73, 2.73, 3.15, 3.15, 3.15, 3.15, 3.15, 3.15]}, "next_atom_beyond_those_A": 4.46, "Voronoi_volume_A3": 15.6}, "nearest_atom_to_that_site_now_A": 2.71, "Ti_to_that_A": 6.86, "over_the_lowest_form_eV": {"r²SCAN": 0.0}}, {"form": "B", "Ti": {"neighbours_A": {"Mo": [2.74, 2.74, 2.74, 2.74, 2.74, 2.74, 2.74, 2.74, 3.14, 3.14, 3.14, 3.14, 3.17, 3.17]}, "next_atom_beyond_those_A": 4.46, "Voronoi_volume_A3": 15.8, "from_the_nearest_Mo_site_A": 0.0, "Bader_charge_e": 1.19}, "emptiest_Mo_site_before_it_was_emptied": {"neighbours_A": {"Mo": [2.73, 2.73, 2.73, 2.73, 2.73, 2.73, 2.73, 2.73, 3.15, 3.15, 3.15, 3.15, 3.15, 3.15]}, "next_atom_beyond_those_A": 4.46, "Voronoi_volume_A3": 15.6}, "nearest_atom_to_that_site_now_A": 2.71, "Ti_to_that_A": 6.3, "over_the_lowest_form_eV": {"r²SCAN": 0.02}}, {"form": "C", "Ti": {"neighbours_A": {"Mo": [2.74, 2.74, 2.74, 2.74, 2.74, 2.74, 2.75, 2.75, 3.13, 3.13, 3.13, 3.13, 3.15, 3.15]}, "next_atom_beyond_those_A": 4.45, "Voronoi_volume_A3": 15.8, "from_the_nearest_Mo_site_A": 0.01, "Bader_charge_e": 1.21}, "emptiest_Mo_site_before_it_was_emptied": {"neighbours_A": {"Mo": [2.73, 2.73, 2.73, 2.73, 2.73, 2.73, 2.73, 2.73, 3.15, 3.15, 3.15, 3.15, 3.15, 3.15]}, "next_atom_beyond_those_A": 4.46, "Voronoi_volume_A3": 15.6}, "nearest_atom_to_that_site_now_A": 2.7, "Ti_to_that_A": 4.45, "over_the_lowest_form_eV": {"r²SCAN": 0.05}}, {"form": "D", "Ti": {"neighbours_A": {"Mo": [2.72, 2.72, 2.72, 2.76, 2.76, 2.76, 2.82, 3.09, 3.09, 3.09, 3.18, 3.18, 3.18]}, "next_atom_beyond_those_A": 4.36, "Voronoi_volume_A3": 17.5, "from_the_nearest_Mo_site_A": 0.09, "Bader_charge_e": 1.21}, "emptiest_Mo_site_before_it_was_emptied": {"neighbours_A": {"Mo": [2.73, 2.73, 2.73, 2.73, 2.73, 2.73, 2.73, 2.73, 3.15, 3.15, 3.15, 3.15, 3.15, 3.15]}, "next_atom_beyond_those_A": 4.46, "Voronoi_volume_A3": 15.6}, "nearest_atom_to_that_site_now_A": 2.64, "Ti_to_that_A": 2.64, "over_the_lowest_form_eV": {"r²SCAN": 0.14}}], "lowest_form_over_the_lowest_state_of_Ti_here_eV": {"r²SCAN": 3.07, "PBEsol": 2.99, "RPBE": 2.77}, "main_hops": [{"hop": 1, "between_forms": ["D", "D"], "atoms_that_move_A": [["Ti", 2.55]], "Ti_at_the_top": {"neighbours_A": {"Mo": [2.69, 2.69, 2.69, 2.69, 2.69, 2.69]}, "next_atom_beyond_those_A": 3.38, "Voronoi_volume_A3": 19.6, "Bader_charge_e": 1.18}, "top_over_its_two_ends_eV": {"r²SCAN": [1.12, 1.12]}, "top_over_the_lowest_form_eV": {"r²SCAN": 1.26}}, {"hop": 2, "between_forms": ["C", "D"], "atoms_that_move_A": [["Mo", 2.68]], "Mo_at_the_top": {"neighbours_A": {"Mo": [2.65, 2.65, 2.66, 2.69, 2.69, 2.7]}, "next_atom_beyond_those_A": 3.22, "Voronoi_volume_A3": 19.3, "Bader_charge_e": 0.09}, "top_over_its_two_ends_eV": {"r²SCAN": [1.44, 1.35]}, "top_over_the_lowest_form_eV": {"r²SCAN": 1.49}}], "lowest_route_in_any_direction": {"hops_in_a_repeat": 7, "repeat_A": 2.74, "highest_hop": 2, "migration_barrier_eV": {"r²SCAN": 1.49, "PBEsol": 1.4, "RPBE": 1.32}}}, {"defect": "Ti as an interstitial, or on a site beside an interstitial Mo atom", "not_calculated": "The learned potential put this defect's forms, and any routes that it found, over 1 eV above another's."}], "at_the_boundary": [{"defect": "Ti on a site", "searched": {"PET-MAD": {"starts": 33, "forms": 17}, "r²SCAN": {"forms": 1}}, "forms": [{"form": "A", "Ti": {"height_A": 0.67, "neighbours_A": {"Mo": [2.73, 2.73, 2.89, 2.89, 2.95, 2.96, 3.03, 3.08, 3.21, 3.27, 3.32, 3.41]}, "next_atom_beyond_those_A": 3.43, "Voronoi_volume_A3": 19.2, "from_the_nearest_Mo_site_A": 0.3, "Bader_charge_e": 1.27}, "over_the_lowest_form_eV": {"r²SCAN": 0.0}}], "lowest_form_over_the_lowest_state_of_Ti_here_eV": {"r²SCAN": 0.0, "PBEsol": 0.0, "RPBE": 0.0}}, {"defect": "Ti in place of Mo, with one Mo vacancy", "searched": {"PET-MAD": {"starts": 292, "forms": 307, "paths": 963}, "r²SCAN": {"forms": 93, "paths": 41, "further_tops_looked_at": 70}}, "forms": [{"form": "A", "Ti": {"height_A": 1.2, "neighbours_A": {"Mo": [2.72, 2.72, 2.82, 2.83, 2.95, 3.08, 3.08, 3.09, 3.12, 3.3, 3.31, 3.36, 3.36]}, "next_atom_beyond_those_A": 3.78, "Voronoi_volume_A3": 19.6, "from_the_nearest_Mo_site_A": 0.63, "Bader_charge_e": 1.22}, "emptiest_Mo_site_before_it_was_emptied": {"height_A": 0.53, "neighbours_A": {"Mo": [2.41, 2.46, 2.58, 2.69, 2.69, 2.8, 2.93, 2.93, 2.93, 2.93, 3.06]}, "next_atom_beyond_those_A": 4.08, "Voronoi_volume_A3": 14.9}, "nearest_atom_to_that_site_now_A": 1.78, "Ti_to_that_A": 1.78, "over_the_lowest_form_eV": {"r²SCAN": 0.0}}, {"form": "B", "Ti": {"height_A": 0.76, "neighbours_A": {"Mo": [2.73, 2.75, 2.85, 2.85, 2.94, 2.96, 3.02, 3.04, 3.09, 3.16, 3.26, 3.36, 3.4]}, "next_atom_beyond_those_A": 3.47, "Voronoi_volume_A3": 18.8, "from_the_nearest_Mo_site_A": 0.21, "Bader_charge_e": 1.27}, "emptiest_Mo_site_before_it_was_emptied": {"height_A": 0.53, "neighbours_A": {"Mo": [2.41, 2.46, 2.58, 2.69, 2.69, 2.8, 2.93, 2.93, 2.93, 2.93, 3.06]}, "next_atom_beyond_those_A": 4.08, "Voronoi_volume_A3": 14.9}, "nearest_atom_to_that_site_now_A": 2.0, "Ti_to_that_A": 4.28, "over_the_lowest_form_eV": {"r²SCAN": 0.11}}, {"form": "C", "Ti": {"height_A": 0.14, "neighbours_A": {"Mo": [2.44, 2.6, 2.69, 2.69, 2.75, 2.77, 2.77]}, "next_atom_beyond_those_A": 3.06, "Voronoi_volume_A3": 16.0, "from_the_nearest_Mo_site_A": 0.44, "Bader_charge_e": 1.07}, "emptiest_Mo_site_before_it_was_emptied": {"height_A": 2.21, "neighbours_A": {"Mo": [2.59, 2.68, 2.68, 2.72, 2.72, 2.72, 2.73, 2.82, 3.14, 3.16, 3.16, 3.24]}, "next_atom_beyond_those_A": 4.01, "Voronoi_volume_A3": 16.0}, "nearest_atom_to_that_site_now_A": 1.53, "Ti_to_that_A": 5.03, "host_atoms_well_off_their_sites": 5, "over_the_lowest_form_eV": {"r²SCAN": 0.43}}, {"form": "D", "Ti": {"height_A": 1.79, "neighbours_A": {"Mo": [2.33, 2.55, 2.71, 2.71, 2.77, 2.92]}, "next_atom_beyond_those_A": 3.09, "Voronoi_volume_A3": 17.0, "from_the_nearest_Mo_site_A": 0.09, "Bader_charge_e": 1.05}, "emptiest_Mo_site_before_it_was_emptied": {"height_A": 2.21, "neighbours_A": {"Mo": [2.59, 2.68, 2.68, 2.72, 2.72, 2.72, 2.73, 2.82, 3.14, 3.16, 3.16, 3.24]}, "next_atom_beyond_those_A": 4.01, "Voronoi_volume_A3": 16.0}, "nearest_atom_to_that_site_now_A": 1.51, "Ti_to_that_A": 5.36, "host_atoms_well_off_their_sites": 2, "over_the_lowest_form_eV": {"r²SCAN": 0.74}}, {"form": "E", "Ti": {"height_A": 3.16, "neighbours_A": {"Mo": [2.6, 2.7, 2.74, 2.74, 2.74, 2.86, 2.91, 3.1, 3.15, 3.25, 3.26, 3.27, 3.35, 3.41]}, "next_atom_beyond_those_A": 4.15, "Voronoi_volume_A3": 17.5, "from_the_nearest_Mo_site_A": 0.23, "Bader_charge_e": 1.19}, "emptiest_Mo_site_before_it_was_emptied": {"height_A": 2.84, "neighbours_A": {"Mo": [2.46, 2.65, 2.69, 2.69, 2.75, 2.78, 2.78, 2.88, 3.09, 3.12, 3.12, 3.26, 3.26, 3.26]}, "next_atom_beyond_those_A": 4.36, "Voronoi_volume_A3": 15.4}, "nearest_atom_to_that_site_now_A": 1.72, "Ti_to_that_A": 2.47, "host_atoms_well_off_their_sites": 1, "over_the_lowest_form_eV": {"r²SCAN": 1.39}}, {"form": "F", "Ti": {"height_A": 2.88, "neighbours_A": {"Mo": [2.47, 2.62, 2.74, 2.81, 2.86, 2.93, 2.94, 3.03, 3.11]}, "next_atom_beyond_those_A": 3.18, "Voronoi_volume_A3": 17.6, "from_the_nearest_Mo_site_A": 0.35, "Bader_charge_e": 1.18}, "emptiest_Mo_site_before_it_was_emptied": {"height_A": 3.25, "neighbours_A": {"Mo": [2.61, 2.69, 2.69, 2.73, 2.73, 2.76, 2.77, 2.81, 3.16, 3.17, 3.17, 3.17, 3.28, 3.28]}, "next_atom_beyond_those_A": 4.19, "Voronoi_volume_A3": 15.8}, "nearest_atom_to_that_site_now_A": 1.63, "Ti_to_that_A": 2.35, "host_atoms_well_off_their_sites": 2, "over_the_lowest_form_eV": {"r²SCAN": 1.41}}], "lowest_form_over_the_lowest_state_of_Ti_here_eV": {"r²SCAN": 0.6, "PBEsol": 0.65, "RPBE": 0.59}, "main_hops": [{"hop": 1, "between_forms": ["one that isn't listed", "F"], "atoms_that_move_A": [["Mo", 2.13], ["Mo", 0.81]], "Mo_at_the_top": {"height_A": 3.07, "neighbours_A": {"Mo": [2.54, 2.61, 2.63, 2.7, 2.85, 2.93, 3.11, 3.13], "Ti": [2.83]}, "next_atom_beyond_those_A": 3.46, "Voronoi_volume_A3": 17.7, "Bader_charge_e": -0.11}, "top_over_the_lowest_form_eV": {"r²SCAN": 1.52}}, {"hop": 2, "between_forms": ["E", "one that isn't listed"], "atoms_that_move_A": [["Mo", 1.51], ["Mo", 0.8]], "Mo_at_the_top": {"height_A": 1.69, "neighbours_A": {"Mo": [2.67, 2.69, 2.69, 2.74, 2.74, 2.9, 3.15, 3.17, 3.28], "Ti": [3.15]}, "next_atom_beyond_those_A": 3.67, "Voronoi_volume_A3": 19.1, "Bader_charge_e": 0.05}, "top_over_the_lowest_form_eV": {"r²SCAN": 1.53}}, {"hop": 3, "between_forms": ["E", "F"], "atoms_that_move_A": [["Ti", 2.13], ["Mo", 0.92]], "Ti_at_the_top": {"height_A": 3.16, "neighbours_A": {"Mo": [2.48, 2.57, 2.69, 2.8, 2.82, 2.83, 2.94, 3.04, 3.05]}, "next_atom_beyond_those_A": 3.22, "Voronoi_volume_A3": 17.4, "Bader_charge_e": 1.13}, "top_over_its_two_ends_eV": {"r²SCAN": [0.21, 0.19]}, "top_over_the_lowest_form_eV": {"r²SCAN": 1.6}}, {"hop": 4, "between_forms": ["one that isn't listed", "one that isn't listed"], "atoms_that_move_A": [["Mo", 1.89], ["Mo", 1.13], ["Mo", 1.11]], "Mo_at_the_top": {"height_A": 1.47, "neighbours_A": {"Mo": [2.54, 2.62, 2.64, 2.9, 2.96, 2.97, 3.17, 3.2]}, "next_atom_beyond_those_A": 3.29, "Voronoi_volume_A3": 19.1, "Bader_charge_e": 0.07}, "top_over_the_lowest_form_eV": {"r²SCAN": 2.45}}, {"hop": 5, "between_forms": ["D", "C"], "atoms_that_move_A": [["Mo", 2.54], ["Ti", 2.13]], "Ti_at_the_top": {"height_A": 1.85, "neighbours_A": {"Mo": [2.28, 2.39, 2.72, 2.82, 2.82, 2.9, 2.91, 2.95, 2.95, 2.99]}, "next_atom_beyond_those_A": 3.46, "Voronoi_volume_A3": 15.9, "Bader_charge_e": 0.96}, "top_over_its_two_ends_eV": {"r²SCAN": [1.77, 2.08]}, "top_over_the_lowest_form_eV": {"r²SCAN": 2.5}}], "lowest_route_along_[1-10]": {"hops_in_a_repeat": 18, "repeat_A": {"[1-10]": 4.46, "[11-4]": 0.0}, "highest_hop": 3, "migration_barrier_eV": {"r²SCAN": 1.6, "PBEsol": 1.38, "RPBE": 1.36}}, "lowest_route_along_[11-4]": {"highest_hop": 5, "migration_barrier_eV": {"r²SCAN": 2.5, "PBEsol": 2.34, "RPBE": 2.3}}}, {"defect": "Ti as an interstitial, or on a site beside an interstitial Mo atom", "searched": {"PET-MAD": {"starts": 226, "forms": 121, "paths": 2171}, "r²SCAN": {"forms": 77, "paths": 34, "further_tops_looked_at": 44}}, "forms": [{"form": "A", "Ti": {"height_A": 0.72, "neighbours_A": {"Mo": [2.71, 2.71, 2.88, 2.89, 2.98, 2.99, 3.05, 3.05, 3.21, 3.29, 3.34]}, "next_atom_beyond_those_A": 3.44, "Voronoi_volume_A3": 19.3, "from_the_nearest_Mo_site_A": 0.25, "Bader_charge_e": 1.25}, "Mo_atom_farthest_off_a_site": {"height_A": 0.69, "neighbours_A": {"Mo": [2.31, 2.44, 2.52, 2.69, 2.7, 2.87, 2.89, 2.89, 2.9, 2.9, 3.05]}, "next_atom_beyond_those_A": 3.84, "Voronoi_volume_A3": 14.3, "from_the_nearest_Mo_site_A": 1.69}, "Ti_to_that_A": 4.69, "host_atoms_well_off_their_sites": 1, "over_the_lowest_form_eV": {"r²SCAN": 0.0}}, {"form": "B", "Ti": {"height_A": 1.78, "neighbours_A": {"Mo": [2.4, 2.65, 2.67, 2.71, 2.79, 2.83, 2.83, 3.04, 3.11, 3.12]}, "next_atom_beyond_those_A": 3.24, "Voronoi_volume_A3": 16.4, "from_the_nearest_Mo_site_A": 0.04, "Bader_charge_e": 1.12}, "Mo_atom_farthest_off_a_site": {"height_A": 0.69, "neighbours_A": {"Mo": [2.31, 2.43, 2.53, 2.7, 2.7, 2.88, 2.88, 2.88, 2.89, 2.91, 3.05]}, "next_atom_beyond_those_A": 3.84, "Voronoi_volume_A3": 14.4, "from_the_nearest_Mo_site_A": 1.69}, "Ti_to_that_A": 5.03, "host_atoms_well_off_their_sites": 1, "over_the_lowest_form_eV": {"r²SCAN": 0.59}}, {"form": "C", "Ti": {"height_A": 1.87, "neighbours_A": {"Mo": [2.59, 2.63, 2.68, 2.68, 2.69, 2.7, 2.76, 2.81, 3.01, 3.17, 3.22, 3.22]}, "next_atom_beyond_those_A": 3.85, "Voronoi_volume_A3": 15.6, "from_the_nearest_Mo_site_A": 0.11, "Bader_charge_e": 1.06}, "Mo_atom_farthest_off_a_site": {"height_A": 0.7, "neighbours_A": {"Mo": [2.31, 2.43, 2.53, 2.69, 2.7, 2.88, 2.88, 2.89, 2.9, 2.91, 3.06]}, "next_atom_beyond_those_A": 3.85, "Voronoi_volume_A3": 14.4, "from_the_nearest_Mo_site_A": 1.7}, "Ti_to_that_A": 3.85, "host_atoms_well_off_their_sites": 1, "over_the_lowest_form_eV": {"r²SCAN": 0.74}}, {"form": "D", "Ti": {"height_A": 1.58, "neighbours_A": {"Mo": [2.42, 2.53, 2.61, 2.79, 2.83, 2.85, 2.94, 2.97, 3.06]}, "next_atom_beyond_those_A": 3.19, "Voronoi_volume_A3": 16.6, "from_the_nearest_Mo_site_A": 1.19, "Bader_charge_e": 1.1}, "Mo_atom_farthest_off_a_site": {"height_A": 0.38, "neighbours_A": {"Ti": [2.42], "Mo": [2.56, 2.62, 2.71, 2.72, 2.73, 2.8, 2.9, 2.98, 3.08, 3.14]}, "next_atom_beyond_those_A": 3.57, "Voronoi_volume_A3": 15.4, "from_the_nearest_Mo_site_A": 1.42}, "Ti_to_that_A": 2.42, "host_atoms_well_off_their_sites": 3, "over_the_lowest_form_eV": {"r²SCAN": 0.76}}, {"form": "E", "Ti": {"height_A": 1.9, "neighbours_A": {"Mo": [2.61, 2.65, 2.67, 2.68, 2.69, 2.71, 2.84, 2.96, 3.17, 3.17, 3.18, 3.28]}, "next_atom_beyond_those_A": 3.72, "Voronoi_volume_A3": 16.5, "from_the_nearest_Mo_site_A": 0.18, "Bader_charge_e": 1.07}, "Mo_atom_farthest_off_a_site": {"height_A": 0.63, "neighbours_A": {"Mo": [2.3, 2.47, 2.53, 2.71, 2.73, 2.85, 2.89, 2.9, 2.92, 2.99, 3.06]}, "next_atom_beyond_those_A": 3.72, "Voronoi_volume_A3": 14.7, "from_the_nearest_Mo_site_A": 1.62}, "Ti_to_that_A": 3.72, "host_atoms_well_off_their_sites": 3, "over_the_lowest_form_eV": {"r²SCAN": 0.93}}, {"form": "F", "Ti": {"height_A": 1.84, "neighbours_A": {"Mo": [2.64, 2.64, 2.7, 2.72, 2.72, 2.75, 2.75, 2.83, 2.83, 3.03, 3.08, 3.08, 3.23]}, "next_atom_beyond_those_A": 4.32, "Voronoi_volume_A3": 15.2, "from_the_nearest_Mo_site_A": 0.23, "Bader_charge_e": 1.15}, "Mo_atom_farthest_off_a_site": {"height_A": 0.52, "neighbours_A": {"Mo": [2.46, 2.55, 2.58, 2.62, 2.82, 2.92, 2.99, 3.06], "Ti": [2.72]}, "next_atom_beyond_those_A": 3.22, "Voronoi_volume_A3": 16.2, "from_the_nearest_Mo_site_A": 1.37}, "Ti_to_that_A": 2.72, "host_atoms_well_off_their_sites": 2, "over_the_lowest_form_eV": {"r²SCAN": 1.11}}, {"form": "G", "Ti": {"height_A": 0.59, "neighbours_A": {"Mo": [2.52, 2.52, 2.66, 2.67, 2.71, 2.75, 2.75, 2.81, 2.93, 2.95, 2.97]}, "next_atom_beyond_those_A": 3.95, "Voronoi_volume_A3": 14.8, "from_the_nearest_Mo_site_A": 0.16, "Bader_charge_e": 1.0}, "Mo_atom_farthest_off_a_site": {"height_A": 1.61, "neighbours_A": {"Mo": [2.48, 2.56, 2.57, 2.65, 2.73, 2.78, 2.89, 2.94, 2.99]}, "next_atom_beyond_those_A": 3.27, "Voronoi_volume_A3": 16.0, "from_the_nearest_Mo_site_A": 1.42}, "Ti_to_that_A": 4.28, "host_atoms_well_off_their_sites": 6, "over_the_lowest_form_eV": {"r²SCAN": 1.24}}, {"form": "H", "Ti": {"height_A": 2.34, "neighbours_A": {"Mo": [2.6, 2.61, 2.66, 2.68, 2.69, 2.72, 2.83, 2.83, 2.98, 3.06, 3.12]}, "next_atom_beyond_those_A": 3.45, "Voronoi_volume_A3": 15.8, "from_the_nearest_Mo_site_A": 0.33, "Bader_charge_e": 1.07}, "Mo_atom_farthest_off_a_site": {"height_A": 0.36, "neighbours_A": {"Mo": [2.39, 2.54, 2.62, 2.62, 2.65, 2.72, 2.82, 2.98, 3.05, 3.08]}, "next_atom_beyond_those_A": 3.21, "Voronoi_volume_A3": 15.1, "from_the_nearest_Mo_site_A": 1.48}, "Ti_to_that_A": 4.57, "host_atoms_well_off_their_sites": 7, "over_the_lowest_form_eV": {"r²SCAN": 1.76}}, {"form": "I", "Ti": {"height_A": 1.57, "neighbours_A": {"Mo": [2.5, 2.65, 2.68, 2.75, 2.85, 2.89, 2.96, 3.02, 3.16, 3.16]}, "next_atom_beyond_those_A": 3.39, "Voronoi_volume_A3": 18.1, "from_the_nearest_Mo_site_A": 0.45, "Bader_charge_e": 1.13}, "Mo_atom_farthest_off_a_site": {"height_A": 0.72, "neighbours_A": {"Mo": [2.35, 2.43, 2.51, 2.69, 2.71, 2.72, 2.79, 2.83, 2.9, 2.92, 3.03]}, "next_atom_beyond_those_A": 3.96, "Voronoi_volume_A3": 14.0, "from_the_nearest_Mo_site_A": 1.76}, "Ti_to_that_A": 5.01, "host_atoms_well_off_their_sites": 2, "over_the_lowest_form_eV": {"r²SCAN": 2.12}}], "lowest_form_over_the_lowest_state_of_Ti_here_eV": {"r²SCAN": 0.62, "PBEsol": 0.67, "RPBE": 0.62}, "main_hops": [{"hop": 1, "between_forms": ["C", "D"], "atoms_that_move_A": [["Ti", 1.66], ["Mo", 1.45], ["Mo", 1.3]], "Ti_at_the_top": {"height_A": 1.73, "neighbours_A": {"Mo": [2.62, 2.63, 2.64, 2.71, 2.71, 2.79, 2.82, 2.98, 3.04]}, "next_atom_beyond_those_A": 3.59, "Voronoi_volume_A3": 17.2, "Bader_charge_e": 1.07}, "top_over_its_two_ends_eV": {"r²SCAN": [0.58, 0.56]}, "top_over_the_lowest_form_eV": {"r²SCAN": 1.32}}, {"hop": 2, "between_forms": ["E", "F"], "atoms_that_move_A": [["Mo", 1.42], ["Mo", 1.37], ["Mo", 1.33], ["Mo", 0.92]], "Mo_at_the_top": {"height_A": 0.64, "neighbours_A": {"Mo": [2.33, 2.42]}, "next_atom_beyond_those_A": 2.68, "Voronoi_volume_A3": 16.2, "Bader_charge_e": -0.13}, "top_over_its_two_ends_eV": {"r²SCAN": [0.68, 0.5]}, "top_over_the_lowest_form_eV": {"r²SCAN": 1.61}}, {"hop": 3, "between_forms": ["G", "H"], "atoms_that_move_A": [["Ti", 2.78], ["Mo", 1.52]], "Ti_at_the_top": {"height_A": 1.3, "neighbours_A": {"Mo": [2.51, 2.56, 2.6, 2.86, 2.89, 2.99, 3.03]}, "next_atom_beyond_those_A": 3.22, "Voronoi_volume_A3": 19.0, "Bader_charge_e": 1.1}, "top_over_its_two_ends_eV": {"r²SCAN": [1.27, 0.75]}, "top_over_the_lowest_form_eV": {"r²SCAN": 2.51}}, {"hop": 4, "between_forms": ["I", "B"], "atoms_that_move_A": [["Mo", 2.81]], "Mo_at_the_top": {"height_A": 0.09, "neighbours_A": {"Ti": [2.28], "Mo": [2.41, 2.55, 2.57]}, "next_atom_beyond_those_A": 2.89, "Voronoi_volume_A3": 17.3, "Bader_charge_e": -0.24}, "top_over_its_two_ends_eV": {"r²SCAN": [0.42, 1.95]}, "top_over_the_lowest_form_eV": {"r²SCAN": 2.54}}], "lowest_route_along_[1-10]": {"hops_in_a_repeat": 11, "repeat_A": {"[1-10]": 4.46, "[11-4]": 0.0}, "highest_hop": 2, "migration_barrier_eV": {"r²SCAN": 1.61, "PBEsol": 1.48, "RPBE": 1.47}}, "lowest_route_along_[11-4]": {"highest_hop": 4, "migration_barrier_eV": {"r²SCAN": 2.54, "PBEsol": 2.49, "RPBE": 2.46}}}], "result": {"in the perfect crystal": {"carried_in_r²SCAN_by": "Ti in place of Mo, with one Mo vacancy", "activation_energy_eV": {"r²SCAN": 4.56, "PBEsol": 4.38, "RPBE": 4.09}}, "along [1-10]": {"carried_in_r²SCAN_by": "Ti in place of Mo, with one Mo vacancy", "activation_energy_eV": {"r²SCAN": 2.2, "PBEsol": 2.04, "RPBE": 1.96}}, "along [11-4]": {"carried_in_r²SCAN_by": "Ti in place of Mo, with one Mo vacancy", "activation_energy_eV": {"r²SCAN": 3.11, "PBEsol": 2.99, "RPBE": 2.89}}, "segregation_energy_eV_negative_if_bound": {"r²SCAN": -0.28, "PBEsol": -0.21, "RPBE": -0.26}, "easiest_top_over_the_lowest_state_in_the_perfect_crystal_eV": {"r²SCAN": 1.92, "PBEsol": 1.82, "RPBE": 1.69}, "easiest_direction_less_the_perfect_crystal_eV": {"r²SCAN": -2.36, "PBEsol": -2.35, "RPBE": -2.13}, "agreement": "The methods agree on the sign. In r²SCAN, PBEsol and RPBE the activation energy is lower along the boundary. They span 0.23 eV, or 10% of the largest.", "with_the_segregation_energy_counted": {"about": "That difference plus the segregation energy is the change in the activation energy of the flux of Ti, while it's dilute and in equilibrium with the perfect crystal. A strongly bound one soon fills its sites, and then gains less.", "easiest_direction_less_the_perfect_crystal_eV": {"r²SCAN": -2.64, "PBEsol": -2.56, "RPBE": -2.4}, "agreement": "The methods agree on the sign. In r²SCAN, PBEsol and RPBE that flux has a lower activation energy along the boundary. They span 0.24 eV, or 9% of the largest."}, "log10_rates": {"about": "The common logarithm of (kT/h) exp(−E/kT), per second, with that activation energy as E. The prefactor is assumed, and entropies and correlation are left out, so it may be off by a few powers of ten.", "at_100_C": {"easiest direction": {"r²SCAN": -16.8, "PBEsol": -14.7, "RPBE": -13.6, "spread": 3.2}, "perfect crystal": {"r²SCAN": -48.7, "PBEsol": -46.3, "RPBE": -42.3, "spread": 6.4}}, "at_400_C": {"easiest direction": {"r²SCAN": -3.3, "PBEsol": -2.1, "RPBE": -1.5, "spread": 1.8}, "perfect crystal": {"r²SCAN": -21.0, "PBEsol": -19.6, "RPBE": -17.5, "spread": 3.5}}}}, "structures": {"of": "Ti in place of Mo, with one Mo vacancy, at the boundary, relaxed in r²SCAN", "cell_A": [[6.6838, 6.6838, 0.0], [-6.6838, 6.6838, 0.0], [0.0, 0.0, 25.7116]], "boundary_at_z_A": 12.86, "symbols": "Mo Mo Mo Mo Mo Mo Mo Mo Mo Mo Mo Mo Mo Mo Mo Mo Mo Mo Mo Mo Mo Mo Mo Mo Mo Mo Mo Mo Mo Mo Mo Mo Mo Mo Mo Mo Mo Mo Mo Mo Mo Mo Mo Mo Mo Mo Mo Mo Mo Mo Mo Mo Mo Mo Mo Mo Mo Mo Mo Mo Mo Mo Mo Mo Mo Mo Mo Mo Mo Mo Mo Mo Mo Mo Mo Mo Mo Mo Mo Mo Mo Mo Mo Mo Mo Mo Mo Mo Mo Mo Mo Mo Mo Mo Mo Mo Mo Mo Mo Mo Mo Mo Mo Mo Mo Mo Mo Mo Mo Mo Mo Mo Mo Mo Mo Mo Mo Mo Mo Mo Mo Mo Mo Mo Mo Mo Mo Mo Mo Mo Mo Mo Mo Mo Mo Mo Mo Mo Mo Mo Mo Mo Ti", "lowest_form_A": [[-0.0, 12.56, 0.52], [2.23, 11.04, 0.55], [-0.0, 9.53, 0.97], [2.23, 8.12, 1.78], [-0.0, 11.94, 23.91], [-0.0, 6.87, 24.62], [2.23, 8.35, 24.92], [2.23, 5.87, 0.52], [4.46, 4.36, 0.55], [2.23, 2.85, 0.97], [4.46, 1.44, 1.78], [2.23, 5.26, 23.91], [2.23, 0.19, 24.62], [4.46, 1.66, 24.92], [4.46, 12.56, 0.52], [6.68, 11.04, 0.55], [4.46, 9.53, 0.97], [6.68, 8.12, 1.78], [4.46, 11.94, 23.91], [4.46, 6.87, 24.62], [6.68, 8.35, 24.92], [2.23, 13.28, 2.3], [0.0, 11.72, 2.85], [2.23, 10.27, 3.27], [0.0, 8.78, 3.83], [2.23, 7.31, 4.39], [2.23, 12.48, 4.91], [0.0, 10.99, 5.42], [2.23, 9.49, 5.96], [0.01, 8.02, 6.48], [-0.02, 13.2, 7.02], [2.23, 11.71, 7.54], [0.01, 10.21, 8.07], [2.23, 8.73, 8.64], [0.06, 7.25, 9.19], [-0.0, 12.44, 9.62], [2.23, 10.93, 10.22], [0.02, 9.45, 10.72], [2.23, 5.78, 9.66], [2.23, 13.13, 11.82], [-0.03, 11.68, 12.08], [-0.03, 9.06, 13.43], [2.23, 10.48, 13.77], [0.01, 11.99, 14.63], [0.06, 6.82, 15.04], [2.23, 8.34, 15.45], [0.01, 9.79, 16.06], [2.23, 11.27, 16.62], [-0.02, 12.76, 17.19], [0.02, 7.58, 17.67], [2.23, 9.05, 18.19], [0.0, 10.54, 18.74], [2.23, 12.02, 19.26], [2.23, 6.83, 19.79], [0.0, 8.31, 20.32], [2.23, 9.8, 20.85], [0.0, 11.27, 21.37], [2.23, 12.76, 21.91], [2.23, 7.56, 22.43], [-0.0, 9.03, 22.99], [2.23, 10.52, 23.48], [4.45, 6.6, 2.29], [2.23, 5.03, 2.85], [4.46, 3.58, 3.27], [2.23, 2.09, 3.83], [4.46, 0.62, 4.39], [4.45, 5.8, 4.9], [2.23, 4.31, 5.42], [4.46, 2.82, 5.95], [2.23, 1.33, 6.46], [2.23, 6.52, 7.03], [4.46, 5.04, 7.54], [2.23, 3.55, 8.05], [4.47, 2.06, 8.55], [2.23, 0.54, 9.1], [4.47, 4.26, 10.18], [2.23, 2.77, 10.62], [4.46, 1.37, 11.04], [4.43, 6.37, 11.96], [2.23, 4.88, 12.05], [4.45, 0.84, 13.37], [2.23, 2.36, 13.43], [4.47, 3.88, 13.82], [2.23, 5.44, 14.49], [2.23, 0.12, 15.13], [4.44, 1.68, 15.68], [2.23, 3.16, 16.05], [4.45, 4.62, 16.61], [2.23, 6.08, 17.14], [2.23, 0.88, 17.71], [4.45, 2.38, 18.22], [2.23, 3.87, 18.74], [4.45, 5.34, 19.26], [4.47, 0.14, 19.8], [2.23, 1.62, 20.34], [4.46, 3.12, 20.85], [2.23, 4.59, 21.36], [4.45, 6.08, 21.92], [4.46, 0.87, 22.44], [2.23, 2.35, 22.99], [4.46, 3.83, 23.48], [6.69, 13.28, 2.29], [4.45, 11.72, 2.85], [6.68, 10.27, 3.27], [4.46, 8.78, 3.83], [6.68, 7.31, 4.39], [6.69, 12.48, 4.9], [4.45, 10.99, 5.42], [6.68, 9.51, 5.95], [4.45, 8.02, 6.49], [4.47, 13.2, 7.02], [6.68, 11.72, 7.54], [4.44, 10.21, 8.07], [6.67, 8.74, 8.55], [4.4, 7.25, 9.19], [4.46, 12.44, 9.62], [6.66, 10.94, 10.18], [4.43, 9.45, 10.72], [6.68, 8.06, 11.04], [6.71, 13.06, 11.95], [4.49, 11.68, 12.08], [6.69, 7.53, 13.37], [4.5, 9.06, 13.43], [6.67, 10.56, 13.82], [4.44, 11.99, 14.63], [4.4, 6.82, 15.04], [6.7, 8.36, 15.68], [4.45, 9.79, 16.06], [6.69, 11.3, 16.61], [4.47, 12.76, 17.19], [4.44, 7.58, 17.67], [6.69, 9.07, 18.22], [4.46, 10.54, 18.74], [6.69, 12.03, 19.26], [6.67, 6.83, 19.8], [4.45, 8.31, 20.32], [6.68, 9.8, 20.85], [4.46, 11.27, 21.37], [6.69, 12.77, 21.92], [6.68, 7.56, 22.44], [4.46, 9.03, 22.99], [6.68, 10.52, 23.48], [2.23, 7.94, 11.66]], "top_of_the_easiest_route_A": [[0.0, 12.56, 0.52], [2.23, 11.04, 0.55], [0.0, 9.53, 0.97], [2.23, 8.12, 1.78], [0.0, 11.94, 23.91], [0.0, 6.87, 24.62], [2.23, 8.35, 24.92], [2.23, 5.87, 0.52], [4.46, 4.36, 0.55], [2.23, 2.85, 0.97], [4.46, 1.44, 1.78], [2.23, 5.26, 23.91], [2.23, 0.19, 24.62], [4.46, 1.66, 24.92], [4.46, 12.56, 0.52], [6.68, 11.04, 0.55], [4.46, 9.53, 0.97], [6.68, 8.12, 1.78], [4.46, 11.94, 23.91], [4.46, 6.87, 24.62], [6.68, 8.35, 24.92], [2.22, 13.31, 2.3], [-0.01, 11.75, 2.86], [2.22, 10.3, 3.26], [-0.0, 8.82, 3.83], [2.22, 7.36, 4.39], [2.22, 12.54, 4.9], [-0.01, 11.06, 5.42], [2.22, 9.57, 5.96], [-0.01, 8.1, 6.48], [-0.02, 13.3, 7.01], [2.21, 11.8, 7.54], [-0.02, 10.33, 8.06], [2.22, 8.85, 8.6], [-0.0, 7.36, 9.12], [-0.03, 12.56, 9.61], [2.22, 11.07, 10.2], [-0.01, 9.59, 10.7], [2.23, 8.17, 11.29], [2.17, 13.25, 11.76], [-0.07, 11.75, 12.1], [2.22, 7.7, 13.91], [-0.04, 8.94, 13.3], [2.22, 10.54, 13.58], [-0.07, 11.26, 14.8], [-0.01, 6.52, 14.96], [2.25, 11.23, 16.61], [0.03, 12.72, 17.13], [0.03, 7.37, 17.74], [2.23, 8.98, 18.3], [0.03, 10.46, 18.73], [2.22, 11.97, 19.27], [2.25, 6.75, 19.8], [0.0, 8.24, 20.35], [2.24, 9.74, 20.85], [0.01, 11.22, 21.35], [2.23, 12.72, 21.91], [2.24, 7.52, 22.43], [0.0, 9.01, 22.98], [2.23, 10.5, 23.48], [4.45, 6.63, 2.3], [2.22, 5.07, 2.86], [4.45, 3.61, 3.26], [2.22, 2.14, 3.83], [4.44, 0.68, 4.39], [4.44, 5.86, 4.9], [2.22, 4.37, 5.42], [4.44, 2.89, 5.95], [2.21, 1.41, 6.48], [2.22, 6.61, 7.02], [4.43, 5.13, 7.53], [2.2, 3.64, 8.06], [4.43, 2.17, 8.58], [2.19, 0.67, 9.11], [2.21, 5.88, 9.65], [4.4, 4.41, 10.17], [2.19, 2.92, 10.74], [4.42, 1.48, 11.11], [4.43, 6.63, 11.79], [2.18, 5.21, 12.2], [4.4, 0.73, 13.47], [2.21, 2.26, 13.39], [4.38, 3.72, 12.97], [2.27, 5.06, 14.7], [2.24, 0.02, 15.07], [4.61, 1.64, 15.69], [2.28, 2.99, 16.13], [4.56, 4.5, 16.54], [2.24, 6.06, 17.12], [2.24, 0.82, 17.68], [4.52, 2.29, 18.21], [2.26, 3.81, 18.71], [4.48, 5.27, 19.25], [4.45, 0.07, 19.8], [2.24, 1.57, 20.32], [4.46, 3.06, 20.83], [2.24, 4.54, 21.36], [4.47, 6.04, 21.9], [4.46, 0.84, 22.43], [2.23, 2.32, 22.99], [4.46, 3.82, 23.47], [6.68, 13.31, 2.3], [4.45, 11.75, 2.86], [6.68, 10.3, 3.26], [4.45, 8.83, 3.83], [6.67, 7.36, 4.39], [6.68, 12.54, 4.91], [4.44, 11.06, 5.42], [6.67, 9.57, 5.95], [4.45, 8.1, 6.48], [4.44, 13.29, 7.01], [6.68, 11.81, 7.54], [4.45, 10.32, 8.07], [6.66, 8.85, 8.61], [4.44, 7.37, 9.14], [4.44, 12.55, 9.62], [6.68, 11.08, 10.18], [4.44, 9.6, 10.75], [6.68, 8.13, 11.24], [6.69, 13.32, 11.75], [4.48, 11.83, 12.13], [6.7, 6.98, 13.67], [4.48, 8.97, 13.38], [6.69, 10.37, 13.03], [4.44, 11.69, 14.68], [4.44, 6.61, 15.03], [6.62, 8.44, 15.65], [4.24, 9.58, 16.07], [6.67, 11.15, 16.6], [4.44, 12.65, 17.17], [4.45, 7.46, 17.66], [6.67, 9.0, 18.22], [4.45, 10.45, 18.74], [6.68, 11.95, 19.27], [6.69, 6.76, 19.78], [4.47, 8.24, 20.34], [6.7, 9.74, 20.84], [4.46, 11.22, 21.36], [6.69, 12.72, 21.91], [6.69, 7.52, 22.42], [4.46, 9.01, 22.99], [6.69, 10.5, 23.48], [0.59, 9.2, 16.01]]}, "run_times": ["search for forms and paths on the learned potential PET-MAD, 52 runs (127 to 145 atoms): 2 to 3,904 s each on 8 vCPUs (AMD EPYC, AMD EPYC 9755, Intel Xeon).", "search for forms and paths on the learned potential PET-MAD, 4 runs (143 to 145 atoms): 40 to 6,935 s each on 16 vCPUs (AMD EPYC, Intel Xeon 6975P-C).", "force constants on the learned potential PET-MAD, from which DFT's optimiser starts, 57 runs (143 to 145 atoms): 31 to 425 s each on 8 vCPUs (AMD EPYC, AMD EPYC 9755, Intel Xeon).", "r²SCAN relaxations of forms, paths and saddles in the DFT code, 62 runs (143 to 145 atoms): 14 to 374 s each on one H100.", "r²SCAN single point, with a search for lower electronic states, in the DFT code, 26 runs (127 to 145 atoms): 36 to 58 s each on one H100.", "PBEsol stresses of the perfect crystal, for its lattice, in the DFT code (1 atoms): 5 s on 16 vCPUs (AMD EPYC).", "PBEsol single point, with a search for lower electronic states, in the DFT code, 10 runs (143 to 145 atoms): 23 to 29 s each on one H100.", "RPBE stresses of the perfect crystal, for its lattice, in the DFT code (1 atoms): 4 s on 16 vCPUs (AMD EPYC).", "RPBE single point, with a search for lower electronic states, in the DFT code, 10 runs (143 to 145 atoms): 23 to 26 s each on one H100.", "r²SCAN single point, with a search for lower electronic states, in the DFT code, 7 runs (127 to 144 atoms): 33 to 42 s each on one H200.", "r²SCAN relaxations of forms, paths and saddles in the DFT code, 8 runs (127 to 128 atoms): 226 to 912 s each on 8 vCPUs (AMD EPYC).", "PBEsol single point, with a search for lower electronic states, in the DFT code (128 atoms): 35 s on one H200.", "RPBE single point, with a search for lower electronic states, in the DFT code (128 atoms): 23 s on one H200.", "PBEsol single point, with a search for lower electronic states, in the DFT code, 4 runs (127 to 128 atoms): 105 to 200 s each on 16 vCPUs (AMD EPYC).", "RPBE single point, with a search for lower electronic states, in the DFT code, 4 runs (127 to 128 atoms): 136 to 144 s each on 16 vCPUs (AMD EPYC).", "r²SCAN single point, with a search for lower electronic states, in the DFT code (128 atoms): 265 s on 16 vCPUs (AMD EPYC)."]}